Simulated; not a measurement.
{"step": "CH3CH(CH3)O* → CH3CH(CH2)O* + H*", "face": "C54-TiSi₂(131)", "about": "Part of a network of reactions for the thermal atomic layer deposition of TiSi2 on itself. The slab was cut from the crystal at rev-vdW-DF2's lattice (a = 4.805, b = 8.267, c = 8.541 Å), and is 7.5 Å thick, with its lowest 50% of atoms held and Si and Ti outermost. In rev-vdW-DF2 its surface energy is 10% above that of the lowest face that was tried, (111), at chemical potentials midway between those of the film's equilibria with its two neighbouring solids. In rev-vdW-DF2's tests of this slab with Cl, CO and an adatom, a finer k-mesh than the energies' moved an energy of adsorption by up to 0.01 eV (0.8%), a wider cell (where the site was the same) by 0.008 eV (0.5%), and more held layers by 0.01 eV (0.7%), where the percentages are of those energies' mean size. By rev-vdW-DF2's static energies this ending would take up more Si even at the film's Si-poor limit, so a lone fragment here binds to a face that would probably be partly covered. The film is taken to be this form of the crystal, though it may grow in another, or be amorphous.", "method": "Plane-wave PAW DFT in our DFT code. rev-vdW-DF2 made the structures and vibrations, from starts that learned potentials proposed, and r²SCAN+rVV10, optB88-vdW and RPBE are single points on those structures. optB88-vdW is close kin to rev-vdW-DF2, so their agreement shows little, and RPBE has no dispersion, so it binds large fragments too weakly. A star marks what is adsorbed. Each fragment is alone in its cell on a clean face, where a film that grows is crowded and rough. Energies are electronic, with no zero-point energy unless they say so. The slab is Ti24Si48, with its lowest 36 atoms held, in a cell of 1.11 nm² by 25 Å, with a dipole correction. Its k-mesh is 2×2 shifted for structures and 3×3 shifted for energies, which are extrapolated from a Gaussian smearing of 0.2 eV. Each energy had a search for lower electronic states. rev-vdW-DF2's also tested for a magnet, and the other methods have spin only where it found one. Wavenumbers are with the slab held still, so by the reduced mass the stretch of a bond to one of its atoms is too low, by up to about half where that atom is much the lighter. Reactants and products are each at their lowest found, and apart, from runs that aren't among those timed here. Atoms count as bonded within 1.22 times the sum of their covalent radii plus 0.1 Å, and hollows of different stacking aren't told apart.", "search": "The learned potential PET-MAD began 18 scans and 40 guesses with the bonds half made, and refined the lowest, which it also tried at 24 other places. Another learned potential climbed from 32 copies of the lowest tops. DFT tried 4 of the lowest paths, and a lower one may exist. Moves between sites and conformers are taken to be faster than the step. One calculator jumped between all these structures, which is the likely cause of any warning on its trajectory's energy.", "known_errors": ["Against 15 barriers of small molecules on Ru, Rh, Ir and NiAl, derived from measurements (three are those of functionals that match molecular beams, one of them RPBE), the mean absolute error was 0.41 eV (46% of the mean size) in rev-vdW-DF2, 0.50 (55%) in r²SCAN+rVV10, 0.35 (39%) in optB88-vdW and 0.16 (18%) in RPBE. On average rev-vdW-DF2 put the 7 from the gas 0.56 eV (77%) too low, the 5 splittings on the surface 0.29 eV (31%) too low and the 3 recombinations 0.28 eV (22%) too high. In rev-vdW-DF2, 29 differences between them of over 0.2 eV (0.87 on average) were 58% off, and 86% had the right sign. So rev-vdW-DF2 missed our pass mark (0.2 eV and 25%, with differences under 50% off and 85% right in sign). RPBE met it. Trends between faces are barely tested. No measured case had a halogen, a precursor or a large ligand, or was on Mo or a silicide.", "A random 162 steps were searched again on PET-MAD alone, about three times as hard and from another seed. In rev-vdW-DF2 its top was over 0.1 eV lower (about 14% of a typical barrier) in 24, and that much higher in 11. Only 10 of the lower ones were converged saddles that lead to the products, and those were at most 0.5 eV lower.", "As a test of the program alone, VASP made r²SCAN+rVV10 single points on the same structures for 1099 steps of smaller fragments without spin. Its barriers differed from our DFT code's by a mean 0.004 eV (0.6% of their mean size), and by at most 0.03."], "outcome": "The top is a saddle that was converged on DFT's forces, with a negative curvature along its mode. DFT relaxations from its two sides gave the structures before and after it. Those could stop at 0.05 eV/Å, so either may be a shelf and no true minimum.", "top_above_the_reactants_eV": {"rev-vdW-DF2": 1.33, "r²SCAN+rVV10": 1.4, "optB88-vdW": 1.37, "RPBE": 1.69, "range": "0.36 eV, 25% of their mean size (0.07 eV without RPBE)"}, "reaction_energy_eV": {"rev-vdW-DF2": 0.16, "r²SCAN+rVV10": 0.14, "optB88-vdW": 0.26, "RPBE": 0.55, "range": "0.41 eV, 148% of their mean size (0.12 eV without RPBE)", "signs": "agree"}, "rates": {"about": "By transition-state theory, at kT/h over the highest in free energy of the top and the two sides, with no tunnelling, diffusion or count of equivalent paths. Where two fragments meet, a constant is per site, and is to be multiplied by both coverages. The adsorbate's atoms vibrate harmonically on a rigid slab, with imaginary modes and those under 50 cm⁻¹ raised to that, which understates the entropy of what is loosely bound.", "°C": [200, 300, 400], "forward": {"rev-vdW-DF2_zero_point_change_to_the_top_eV": -0.21, "rev-vdW-DF2_prefactor_over_the_top_at_300_°C_per_s": "3.8e+11", "log10_rate_constant_per_s": {"rev-vdW-DF2": [-0.4, 1.7, 3.2], "r²SCAN+rVV10": [-1.2, 1.1, 2.7], "optB88-vdW": [-0.8, 1.4, 2.9], "RPBE": [-4.2, -1.4, 0.5], "range": [3.8, 3.1, 2.7], "range_without_RPBE": [0.8, 0.6, 0.5]}}, "backward": {"rev-vdW-DF2_zero_point_change_to_the_top_eV": -0.06, "rev-vdW-DF2_prefactor_over_the_top_at_300_°C_per_s": "9.7e+12", "log10_rate_constant_per_s": {"rev-vdW-DF2": [1.2, 3.3, 4.8], "r²SCAN+rVV10": [0.1, 2.4, 4.1], "optB88-vdW": [1.8, 3.8, 5.2], "RPBE": [1.5, 3.6, 5.0], "range": [1.7, 1.4, 1.1], "range_without_RPBE": [1.7, 1.4, 1.1]}}}, "in_rev-vdW-DF2": {"apart": {"CH3CH(CH3)O*": "O to 1 Ti", "CH3CH(CH2)O*": "C to 1 Si and 1 Ti; H to 1 Ti; O to 1 Ti", "H*": "H to 2 Ti"}, "along_the_path": {"before": {"eV_against_the_top_on_the_structures_mesh": -1.33, "parting_C7–H9_Å": 1.1, "bonded": "O to 1 Ti"}, "top": {"eV_against_the_top_on_the_structures_mesh": 0.0, "parting_C7–H9_Å": 1.72, "bonded": "C to 1 Ti; H to 1 Si and 1 Ti; O to 1 Ti"}, "after": {"eV_against_the_top_on_the_structures_mesh": -0.22, "parting_C7–H9_Å": 2.61, "bonded": "C to 2 Ti; H to 1 Si and 1 Ti; O to 1 Ti"}}, "at_the_top": {"bonds_to_the_slab_Å": {"C7–Ti(s)": [2.29], "H9–Si(s)": [1.7], "H9–Ti(s)": [1.9], "O11–Ti(s)": [1.81]}, "own_bonds_Å": {"C1–C5": 1.53, "C5–C7": 1.55, "C5–O11": 1.43}, "bader_charge_e": -1.23, "bader_charges_e": {"C1": 0.02, "C5": 0.52, "C7": -0.34, "O11": -1.08}, "work_function_eV": {"clean": 4.38, "with_it": 4.25}, "d_band_centre_of_the_bonded_atoms_when_clean_eV": 0.95, "largest_move_of_a_slab_atom_Å": 0.26, "wavenumbers_cm-1": "527i 77 137 163 182 224 297 324 393 469 524 648 806 822 903 938 955 1055 1084 1147 1240 1284 1306 1347 1360 1427 1440 2853 2875 2908 2942 3009 3022", "structure_Å": "C1 0.00 0.00 3.25; H2 -0.84 -0.54 3.70; H3 0.50 0.60 4.02; H4 -0.41 0.68 2.49; C5 0.98 -0.99 2.63; H6 1.35 -1.67 3.43; C7 2.23 -0.30 2.02; H8 2.56 0.50 2.72; H9 1.35 0.72 0.95; H10 3.06 -1.03 1.95; O11 0.27 -1.84 1.72; Ti(s) 3.04 0.61 0.08; Si(s) 0.53 1.79 -0.08; Ti(s) -0.39 -2.45 0.15"}}, "run_times": ["a search for a fragment's poses with the learned potential PET-MAD (83 atoms): 411 s on 16 vCPUs (AMD EPYC).", "a search for a step's saddles with the learned potential PET-MAD (83 atoms): 549 s on 16 vCPUs (AMD EPYC).", "rev-vdW-DF2 search for a saddle and its ends in our DFT code, with the learned potential PET-MAD choosing the steps, 2 runs (83 atoms): 650 to 879 s each on 16 vCPUs (AMD EPYC, Intel Xeon).", "rev-vdW-DF2 relaxation of a slab in our DFT code (72 atoms): 31 s on 16 vCPUs (AMD EPYC).", "rev-vdW-DF2 single point on a slab in our DFT code, with a search for lower electronic states, 3 runs (72 to 83 atoms): 14 to 344 s each on 16 vCPUs (AMD EPYC).", "r²SCAN+rVV10 single point on a slab in our DFT code, with a search for lower electronic states, 2 runs (72 to 83 atoms): 104 to 181 s each on 16 vCPUs (AMD EPYC, Intel Xeon).", "optB88-vdW single point on a slab in our DFT code, with a search for lower electronic states, 2 runs (72 to 83 atoms): 31 to 72 s each on 16 vCPUs (AMD EPYC, Intel Xeon).", "RPBE single point on a slab in our DFT code, with a search for lower electronic states, 2 runs (72 to 83 atoms): 25 to 40 s each on 16 vCPUs (AMD EPYC, Intel Xeon).", "searches for saddles and their ends with a learned potential, and not DFT (83 atoms): 22 s on one shared H100.", "rev-vdW-DF2 force constants of an adsorbate by finite differences in our DFT code, 2 runs (83 atoms): 394 to 749 s each on 16 vCPUs (AMD EPYC, Intel Xeon)."]}